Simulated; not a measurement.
{"formula": "Cd2SnO4", "space_group": "Pbam", "property": "relaxed structure and ground state", "method": {"name": "PBEsol", "program": "VASP 6.6.1", "in_general": "The crystal is relaxed with density functional theory in VASP, a plane-wave PAW code, using PBEsol, a GGA functional, with spin. DFT starts from a learned potential's guess (PET-MAD or PET-OMat) where that lies near the starting structure, and from the starting structure too where the guess goes far. A few collinear magnetic orders are tried wherever a moment survives, and the relaxation keeps the starting symmetry unless such an order lowers it. All this is at 0 K, for perfectly ordered crystals, without zero-point energy, spin–orbit coupling, a Hubbard U or long-range dispersion forces. VASP gives the energies, forces and stresses, and our own optimiser moves the atoms and the cell, with the stress corrected for the finite cutoff."}, "structure": {"cell": {"a": 5.569, "b": 9.927, "c": 3.199}, "sites": [["Cd", "4g", 0.0606, 0.3235, 0], ["Sn", "2b", 0, 0, 0.5], ["O", "4g", 0.2371, 0.0391, 0], ["O", "4h", 0.1346, 0.8067, 0.5]], "relaxed_in": "PBEsol", "starting_structure": "a measured one from the Crystallography Open Database", "before_relaxation": {"space_group": "Pbam", "cell": {"a": 5.546, "b": 9.888, "c": 3.193}, "sites": [["Cd", "4g", 0.058, 0.32, 0], ["Sn", "2b", 0, 0, 0.5], ["O", "4g", 0.21, 0.05, 0], ["O", "4h", 0.13, 0.81, 0.5]]}}, "values": {"volume_Å3_per_atom": 12.63, "density_g_per_cm3": 7.65, "formation_energy_eV_per_atom": -1.395, "band_gap_eV": 0.48, "least_direct_gap_eV": 0.5, "magnetic_order": "none"}, "measured": ["Measured at an unlisted temperature: a = 5.546 Å, b = 9.888 Å and c = 3.193 Å (Trömel, Zeitschrift für anorganische und allgemeine Chemie 371, 237, 1969; COD 1522049). The relaxed volume is 1.0% larger. In the measured cell, the relaxed fractional coordinates put every atom within 0.19 Å of its measured place."], "notes_on_the_results": {"notes": ["Relaxed Cd₂SnO₄: space group Pbam, 14 atoms in the primitive cell, 12.63 Å³ per atom, 7.65 g/cm³", "Neighbours: Cd has 7 O (6 at 2.26 to 2.42 and 1 at 2.99 Å). Sn has 6 O (2 at 2.06 and 4 at 2.11 Å) [SnO₆ octahedron, angles 81 to 99°]. O1 has 2 Sn at 2.11 Å and 3 Cd (1 at 2.26, 1 at 2.42 and 1 at 2.99 Å). O2 has 1 Sn at 2.06 Å and 4 Cd (2 at 2.33 and 2 at 2.34 Å). The shortest Cd–Cd distance is 3.14 Å, Sn–Sn 3.20 Å and Cd–Sn 3.41 Å.", "DFT ends in this structure both from the starting structure and from a learned potential's guess.", "Formation energy: −1.395 eV per atom, from hcp Cd (space group P6_3/mmc), white Sn (space group I4_1/amd; PBEsol puts this form 30 meV per atom lower than grey Sn) and O₂ molecules.", "Magnetism: no moments survive from a start with parallel spins.", "Band gap (PBEsol): 0.48 eV, indirect, from the zone-boundary point k = (0, 0, 0.5) to Γ. The least direct gap is 0.50 eV, at Γ. Here k is in the reciprocal axes of the conventional cell."]}, "run_times": {"this_calculation": ["VASP, PBEsol single point, 5 runs (14 atoms): from 53 s (112 k-points) to 88 s (128 k-points) on 16 vCPUs, summing to 6.2 min.", "The learned potential PET-OMat, finite-difference Hessian to precondition DFT's relaxation, 2 runs (14 atoms): 10 s each on 4 vCPUs (AMD EPYC).", "VASP, PBEsol relaxation, 2 runs (14 atoms): 1.7 min (60 k-points, 3 steps) and 3.2 min (24 k-points, 6 steps) on 16 vCPUs.", "VASP, PBEsol single point with band energies (14 atoms, 112 k-points, bands at 172 k-points): 3.9 min on 16 vCPUs (AMD EPYC).", "Together these used 4.0 vCPU-hours."]}}